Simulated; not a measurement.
{"formula": "BaLa2S4", "space_group": "Pnma", "property": "large polarons", "method": {"name": "r²SCAN+rVV10, by Fröhlich's model and Feynman's solution of it, from the band masses, the Born charges and the vibrations at Γ, with the response to a field in r²SCAN", "program": "dft", "known_error": "In our tests on six simple semiconductors and halides, the electrons' coupling lay within 20% of the value that follows from measurements in five (listed by Devreese, arXiv:cond-mat/0004497) and was half of it in CuCl (whose measured phonon we took from memory), and holes, edges of d or f bands and compounds of Pb, Bi or Po weren't tested."}, "notes": ["Masses are in electron masses, at the polar phonons' energy from each band edge, and α is the Fröhlich coupling. The model leaves out short-range forces, which can trap a carrier whatever its α.", "The remaining notes are on the crystal's structure and ground state.", "The gap in r²SCAN+rVV10 is typically 20 to 30% too narrow, by our tests."], "values": {"electron_frohlich_coupling": 1.89, "electron_polaron_binding_meV": 66, "electron_polaron_mass_m_e": 0.98, "hole_frohlich_coupling": 2.9, "hole_polaron_binding_meV": 103, "hole_polaron_mass_m_e": 3.6, "mean_longitudinal_polar_phonon_meV": 34}, "structure": {"cell": {"a": 11.976, "b": 4.318, "c": 14.998}, "sites": [["Ba", "4c", 0.236, 0.25, 0.1559], ["La", "4c", 0.3951, 0.25, 0.3995], ["La", "4c", 0.4379, 0.25, 0.8888], ["S", "4c", -0.0037, 0.25, 0.2815], ["S", "4c", 0.1503, 0.25, 0.5085], ["S", "4c", 0.2253, 0.25, 0.8116], ["S", "4c", 0.4406, 0.25, 0.5855]], "relaxed_in": "r²SCAN+rVV10", "starting_structure": "a calculated one from the Alexandria database"}, "ground_state": {"method": "r²SCAN+rVV10", "program": "dft", "energy_above_hull_meV_per_atom": 0, "magnetic_order": "none"}, "notes_on_the_results": {"notes": ["ε∞ is 5.66 and ε₀ is 15.8, and 1/ε∞ − 1/ε₀, as a mean over directions, is 0.113. The longitudinal polar modes that screen most lie between 28 and 38 meV.", "Electrons, at Γ: the conductivity mass is 0.68, and α uses ⟨√m⟩² = 0.68. Summed over the polar modes, α is 1.89, and with a mean phonon of 34 meV the length √(ħ/2mω) is 12.9 Å. The polaron is bound by 65.6 meV, and its mass is 0.98.", "Holes, at Γ: the conductivity mass is 1.9, and α uses ⟨√m⟩² = 1.6, over 2 bands. Summed over the polar modes, α is 2.90, and with a mean phonon of 34 meV the length √(ħ/2mω) is 8.3 Å. The polaron is bound by 103 meV, and its mass is 3.6. The bands' mixing, which is left out, would make the polaron heavier. By direction and band, the masses run from about 0.85 to 3.2 or more, so one mass stands for them only roughly.", "Each band within 0.12 eV of an edge is calculated out to 0.4 Å⁻¹ from it, and interpolated smoothly between the calculated directions. The conductivity mass is from the carriers' mean squared speed in those bands, by Boltzmann's weights. Their kT is set to two fifths of the phonons' energy, so that a parabolic band's current would be carried at that energy.", "For the coupling and the range of masses, a band is taken as a parabola in each direction, which understates α and the polaron's mass where it flattens further out. Where it doesn't reach the phonons' energy, the parabola is fitted where it comes nearest to that, and is rough. In the coupling, a split-off band counts by its Boltzmann factor at 300 K, or is left out if it's over 0.04 eV away and flat in some direction. A polaron's mass is the conductivity mass times the factor that Feynman's whole solution gives for the ellipsoid that best fits its band."]}, "run_times": {"this_property": ["r²SCAN+rVV10 finite-difference Γ-point phonons with their ground state (28 atoms, 20 k-points): 4.0 min on 16 vCPUs (AMD EPYC).", "r²SCAN DFPT permittivity and Born charges with their ground state (28 atoms, 20 k-points, further k-points of its own for the field's response): 55 s on 16 vCPUs (AMD EPYC).", "r²SCAN+rVV10 single point with band energies, 3 runs (28 atoms, 12 k-points): from 11 s (bands at 7 k-points) to 35 s (bands at 56 k-points) on 16 vCPUs (AMD EPYC), summing to 59 s.", "Together these used 95 vCPU-minutes."]}}